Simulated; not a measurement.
{"formula": "C26H26F6N8O6Si", "space_group": "P-1", "property": "refractive index and optical absorption", "method": {"name": "r²SCAN+rVV10 by independent particles, moved to HSE06's gap, without excitons, local fields, phonons or spin–orbit coupling", "program": "dft", "known_error": "In our tests on three crystals of molecules or rare-gas atoms the refractive index was 6 to 9% too high, partly because their relaxed cells are denser than the measured ones."}, "notes": ["Local fields, which are strong in a molecule or a molecular ion, would lower the index most along its bonds, and can halve the birefringence, though they hardly changed a carbonate's.", "The onsets rest on HSE06's gap, which is too narrow in such crystals, and leave out excitons, which lower a real edge and so take back much of that error, or reverse it. In our two tests, that gap lay 0.3 and 0.4 eV above the measured edge of absorption.", "Coordinates of k are in the reciprocal axes of the conventional cell.", "The remaining notes are on the crystal's structure and ground state.", "In a crystal of molecules, the gap in r²SCAN+rVV10 was typically 35 to 45% narrower than by G₀W₀ in our tests."], "structure": {"cell": {"a": 6.304, "b": 7.644, "c": 14.89, "alpha": 105.18, "beta": 99.74, "gamma": 93.71}, "sites": [["Si", "1a", 0, 0, 0], ["C", "2i", 0.0886, 0.7698, 0.4483], ["C", "2i", 0.0848, 0.2143, 0.3911], ["C", "2i", 0.1245, 0.8716, 0.6165], ["C", "2i", 0.1189, 0.3156, 0.5606], ["C", "2i", 0.2123, 0.8629, 0.5369], ["C", "2i", 0.2052, 0.3096, 0.4811], ["C", "2i", 0.2671, 0.4938, 0.8882], ["C", "2i", 0.36, 0.2795, 0.3003], ["C", "2i", 0.3865, 0.7143, 0.8048], ["C", "2i", 0.4166, 0.5478, 0.8398], ["C", "2i", 0.3994, 0.7134, 0.145], ["C", "2i", 0.4148, 0.5578, 0.1763], ["C", "2i", 0.4475, 0.2388, 0.9029], ["O", "2i", 0.0511, 0.697, 0.286], ["O", "2i", 0.3547, 0.8437, 0.3715], ["O", "2i", 0.4678, 0.4085, 0.3614], ["N", "2i", 0.1709, 0.7697, 0.3642], ["N", "2i", 0.1654, 0.1953, 0.3087], ["N", "2i", 0.2872, 0.3438, 0.918], ["N", "2i", 0.4219, 0.2051, 0.2163], ["H", "2i", 0.0792, 0.1051, 0.249], ["H", "2i", 0.1328, 0.5693, 0.9051], ["H", "2i", 0.2172, 0.9481, 0.6856], ["H", "2i", 0.1775, 0.3057, 0.9554], ["H", "2i", 0.2155, 0.3845, 0.6296], ["H", "2i", 0.2615, 0.6747, 0.7402], ["H", "2i", 0.2691, 0.7963, 0.1579], ["H", "2i", 0.3264, 0.8171, 0.8575], ["H", "2i", 0.2939, 0.5205, 0.2136], ["H", "2i", 0.3721, 0.9303, 0.5427], ["H", "2i", 0.3657, 0.3758, 0.4887], ["H", "2i", 0.3167, 0.1171, 0.162], ["H", "2i", 0.4479, 0.1236, 0.932], ["F", "2i", -0.0027, 0.0028, 0.1143], ["F", "2i", 0.0399, 0.2332, 0.0314], ["F", "2i", 0.2697, -0.0044, 0.0198]], "relaxed_in": "r²SCAN+rVV10", "starting_structure": "a measured one from the Crystallography Open Database"}, "values": {"refractive_index_at_long_wavelengths": 1.79, "electronic_permittivity": 3.22, "refractive_index_at_589_nm": 1.88, "refractive_index_at_589_nm_by_polarisation": {"at 25° from b": 1.64, "at 51° from a": 1.76, "at 29° from c": 2.23}, "birefringence_at_long_wavelengths": 0.417, "birefringence_at_589_nm": 0.59, "abbe_number": 8.5, "onset_of_direct_absorption_at_1_per_μm_eV": 3.02, "onset_above_band_gap_eV": 0.12, "onset_of_direct_absorption_at_10_per_μm_eV": 3.21, "direct_absorption_at_589_nm_per_μm": 0, "efficiency_of_an_ideal_solar_cell_0.5_μm_thick_by_direct_absorption_percent": 4.0}, "ground_state": {"method": "r²SCAN+rVV10", "program": "dft", "energy_above_hull_meV_per_atom": 267, "magnetic_order": "none"}, "notes_on_the_results": {"notes": ["Every transition is moved up by 0.75 eV, which makes the least direct gap 3.02 eV, as in HSE06. The band gap in HSE06 is 2.90 eV, and without phonons nothing is absorbed between the two.", "The transition across r²SCAN+rVV10's least direct gap, at a point near k = (−0.29, 0.05, 0.31), is weak: its Kane energy 2|p|²/m is 0.09 eV, as a mean over polarisations. The first transition at that point whose mean Kane energy is 1 eV or more lies 2.24 eV higher.", "Some polarisation reaches 1 per μm at 3.02 eV, and at 3.97 eV all of them do, a spread of 0.95 eV. The first polarisation lies at 33° from c and the last at 32° from b, 89° apart.", "Up to 10 eV, the mean ε₂, smoothed by 0.1 eV, has 6 peaks, of which the lowest in energy and the most prominent are 5.3 at 3.4 eV, 4.1 at 5.4 eV, 3.4 at 6.3 eV and 1.8 at 7.1 eV.", "The mean indices, the absorption, its onsets and the efficiency are from n and k averaged over the three principal polarisations, whose permittivities are the eigenvalues of the complex tensor. The electronic permittivity is the mean of those eigenvalues in the static limit, and so needn't be the mean index squared.", "Sunlight (AM1.5G) offers 2.5 mA/cm² above the band gap of 2.90 eV, of which a film 500 nm thick on a mirror, with no reflection at its front, absorbs 1.7 by direct transitions. With only the radiative loss of a perfect absorber with that gap, a film's efficiency would be 4.0%."]}, "run_times": {"this_property": ["HSE06 single point with band energies (73 atoms, 18 k-points, bands at 7 k-points): 58 s on 32 vCPUs (Intel Xeon).", "r²SCAN+rVV10 single point with independent-particle optics (73 atoms, 32 k-points, 295 bands, k·p interpolation between the k-points): 99 s on 16 vCPUs (Intel Xeon).", "r²SCAN+rVV10 single point with independent-particle optics (73 atoms, 32 k-points, 1 k-point for the optics, 93 empty bands): 27 s on 16 vCPUs (AMD EPYC).", "Together these used 65 vCPU-minutes."]}}